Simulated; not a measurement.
{"material": "amorphous SiO₂/largely crystalline HfO₂ with an oxide layer of Sm", "family": "dipole layers between amorphous silica and largely crystalline hafnia", "design": {"dopant": "Sm", "codopant": null, "share": 50}, "added_cations_1e14_per_cm2": {"Sm": 7.26}, "method": "Learned potentials made this structure. NEP89 quenched the two films, and PET-MAD relaxed them, and then, with every mass set to 25 u, melted the middle of the stack at 5000 K, held it at 3200 K for 4.5 ps, cooled it to 1400 K in 9 ps and then to 100 K, and relaxed it. r²SCAN in our DFT code at 500 eV (PAW, Γ point, dipole correction) then relaxed it for up to 12 steps, towards 0.12 eV/Å. Atoms tagged 0 stayed where the potentials put them, and those tagged 2 moved as one body. The undoped stacks' and crystalline oxides' values were calculated beforehand in our DFT code, with the same PAW files. A threshold shift is the vacuum step of a blank, which is the same stack with a layer of HfO₂, less this stack's. The learned potential is poor for open 4f shells, so it melted Y in place of Sm, and only the DFT relaxation tells the two apart. There Sm is trivalent, with its 4f electrons held in the core, so their levels are left out of the gap.", "check_against_measurements": "This method missed its check: for six elements, differences between mean shifts were 0.32 V off, where 0.25 was allowed and predicting no change gives 0.44. That supports a large change's direction, and not its size. The other quantities are unchecked. No measured shift was compared for Sm.", "limits": "There is no silicon channel, gate metal or fixed charge, and the layer was put at the interface by hand. The potentials have no explicit long-range electrostatics. PET-MAD's energies favour large dipoles more than r²SCAN's do, so it probably exaggerates differences between layers. The slab's free faces can set its gap. The melt's height is fixed by an assumed volume for each oxide, which the added thickness mostly repeats.", "note": "This is one small glass. Its step scatters from glass to glass by 0.6 to 1.2 V, depending on the layer, so only the mean of many is a prediction. A state's shares are as our DFT code divides it among the atoms, and another division would give other shares.", "caution": "Some of these results are doubtful; see the notes after them.", "zero_of_the_shifts": "The blank only adds HfO₂ to HfO₂, which should shift nothing, yet its vacuum step lies 0.26 ± 0.05 V from that of the stack with no layer, for an unknown cause. So the zero of these shifts is unsure by about that much, and those from the blank were mostly more negative than the measured ones.", "threshold_shift_of_all_cells_V": {"mean": -0.612, "standard_error": 0.08, "cells": 127, "mean_from_the_stack_with_no_layer": -0.344}, "r2SCAN": {"vacuum_step_hafnia_less_silica_eV": -1.08, "slab_gap_eV": 4.303, "highest_filled_state_shares": {"O": 0.94, "Si": 0.0, "Hf": 0.03, "Sm": 0.03}, "lowest_empty_state_shares": {"O": 0.39, "Si": 0.0, "Hf": 0.61, "Sm": 0.0}, "threshold_shift_V": 0.533, "largest_force_left_eV_per_angstrom": 0.092, "dopants": {"Sm": {"effective_coordination_number": 5.55, "oxygen_bond_angstrom": 2.345, "share_of_its_oxygens_on_Si": 0.32, "share_of_its_oxygens_on_Hf": 0.68}}, "Si_O_Si_bridges": 43, "oxygens_on_one_Si": 10, "O_O_bonds": 0}, "structure_from_the_learned_potentials": {"cell_angstrom": [10.5, 10.5, 29.0], "elements": "O O Si Si O O O O O Si O O O Si Si Si O O Si O Si O O Si O Si O Si O O O O O O O Si Si O Si O Si Si Si O O O Si Si O Si O O O O Si O O Si O O O O O O Si O O O O O Si O Hf O O O O Hf Hf Hf O O O O O Hf O Hf O Hf O O O O Hf Hf O O Hf O O O Hf Hf Hf O O O O Hf O O Hf O O Hf Hf O O O O O O O O Hf O Hf O O O O Hf O O O Hf Hf O Hf O O Hf O O O O Sm Sm Sm Sm O O Sm Sm O O O Sm O O Sm O O", "tags": "01011100010100111110101100111011011000000010000101000001101110110101001122121222111121212111222212121112122211222112112212211112111212212221121211111111111111111111", "positions_angstrom": [[4.548, 9.423, 6.077], [9.939, 3.561, 9.057], [1.286, 8.733, 8.686], [0.655, 2.602, 9.519], [4.298, 2.709, 10.681], [3.758, 0.118, 10.249], [8.358, 1.677, 8.248], [8.595, 7.397, 7.541], [8.01, 4.345, 7.353], [4.702, 6.492, 10.03], [7.079, 8.586, 5.588], [0.205, 1.56, 10.647], [4.397, 6.359, 8.464], [4.321, 5.8, 6.968], [6.583, 9.717, 13.246], [4.15, 9.364, 11.392], [8.873, 8.318, 10.111], [7.322, 3.688, 10.575], [7.561, 5.28, 10.622], [0.946, 1.65, 8.23], [9.334, 7.196, 9.009], [2.76, 8.645, 7.999], [5.966, 1.278, 9.524], [3.132, 3.893, 11.032], [8.089, 6.135, 5.362], [7.242, 4.876, 6.008], [9.792, 9.995, 11.826], [4.302, 1.49, 9.55], [3.284, 8.809, 12.624], [6.336, 0.711, 5.106], [4.472, 8.032, 10.481], [1.344, 5.856, 13.629], [6.229, 2.314, 7.145], [7.664, 8.712, 12.524], [9.264, 5.477, 14.194], [0.662, 1.818, 6.619], [0.393, 9.435, 6.012], [3.767, 2.085, 8.079], [6.037, 2.273, 5.547], [2.039, 2.406, 6.043], [8.977, 3.139, 7.817], [6.831, 1.205, 8.146], [0.656, 0.106, 11.208], [0.237, 0.528, 5.713], [6.647, 10.227, 7.525], [4.456, 2.57, 5.407], [3.451, 2.866, 6.662], [9.04, 8.576, 11.714], [1.895, 8.942, 5.57], [7.677, 5.084, 13.669], [9.952, 2.892, 6.534], [6.951, 3.549, 5.036], [3.434, 4.455, 6.944], [9.718, 8.455, 5.418], [8.378, 7.651, 5.954], [1.912, 3.505, 10.011], [3.76, 5.364, 10.748], [3.227, 8.516, 6.425], [1.666, 0.387, 12.41], [2.813, 3.729, 12.564], [0.183, 2.617, 14.052], [3.613, 6.975, 6.098], [6.659, 5.798, 14.664], [6.25, 6.121, 10.186], [6.135, 9.835, 6.027], [8.799, 5.827, 9.697], [0.512, 7.299, 8.863], [7.769, 5.706, 12.176], [0.296, 9.447, 7.625], [5.799, 5.492, 6.402], [10.41, 6.591, 13.722], [1.248, 9.574, 10.073], [1.443, 0.204, 22.434], [5.278, 8.958, 21.955], [6.326, 8.84, 18.197], [0.075, 0.208, 23.907], [1.27, 7.205, 20.299], [9.28, 1.954, 23.535], [1.443, 7.204, 22.433], [9.28, 8.952, 23.537], [0.951, 5.712, 18.187], [6.405, 0.159, 20.258], [3.843, 0.217, 20.034], [2.673, 2.172, 14.923], [5.323, 7.207, 23.913], [7.8, 7.316, 18.686], [8.135, 0.204, 23.963], [5.151, 5.623, 19.735], [2.555, 1.954, 22.151], [10.308, 5.496, 19.874], [6.208, 1.796, 18.168], [5.488, 10.111, 12.037], [0.076, 7.207, 23.908], [8.135, 3.705, 23.962], [4.028, 8.953, 23.538], [6.692, 7.204, 22.439], [9.986, 7.435, 12.415], [0.028, 5.46, 21.95], [1.418, 0.766, 14.328], [7.803, 1.954, 22.151], [3.512, 2.381, 18.59], [8.281, 7.45, 16.657], [1.721, 3.775, 14.279], [1.443, 3.704, 22.434], [4.965, 9.005, 19.781], [8.134, 7.203, 23.964], [5.324, 0.206, 23.912], [7.804, 5.455, 22.15], [9.216, 7.228, 20.178], [5.049, 1.844, 19.798], [7.806, 8.954, 22.151], [5.324, 3.706, 23.914], [4.027, 5.454, 23.54], [6.268, 5.924, 18.1], [1.289, 3.793, 20.144], [4.028, 1.953, 23.54], [7.435, 0.158, 18.264], [6.444, 7.238, 20.327], [0.029, 8.959, 21.951], [5.277, 5.459, 21.956], [3.562, 7.109, 16.316], [0.075, 3.706, 23.906], [2.883, 3.705, 23.962], [8.068, 0.223, 16.437], [3.916, 7.246, 19.892], [10.406, 2.1, 19.835], [6.038, 3.737, 20.154], [6.692, 0.203, 22.44], [8.943, 9.218, 18.643], [8.743, 1.49, 19.007], [1.426, 4.298, 16.221], [2.883, 0.204, 23.962], [2.682, 7.212, 18.194], [0.028, 1.959, 21.949], [2.556, 8.955, 22.147], [0.922, 0.186, 20.176], [9.279, 5.454, 23.536], [6.692, 3.705, 22.439], [5.277, 1.96, 21.956], [2.107, 3.809, 18.107], [9.232, 3.75, 20.08], [2.882, 7.204, 23.961], [0.044, 8.783, 19.844], [2.555, 5.455, 22.149], [3.547, 5.194, 18.541], [10.098, 0.212, 14.897], [3.637, 9.016, 18.202], [9.802, 9.163, 16.363], [7.712, 3.541, 18.439], [6.025, 7.345, 15.994], [2.57, 7.962, 14.534], [0.935, 2.07, 18.114], [7.233, 0.726, 13.421], [9.828, 5.38, 16.47], [6.527, 2.236, 11.886], [8.836, 5.527, 18.4], [1.024, 8.704, 18.042], [8.688, 3.525, 16.476], [2.42, 0.306, 18.315], [7.451, 3.462, 13.534], [0.172, 7.524, 15.044], [8.656, 1.859, 14.944], [5.97, 8.955, 14.517], [2.045, 9.775, 15.502]]}, "structure_after_r2SCAN": {"cell_angstrom": [10.5, 10.5, 29.0], "elements": "O O Si Si O O O O O Si O O O Si Si Si O O Si O Si O O Si O Si O Si O O O O O O O Si Si O Si O Si Si Si O O O Si Si O Si O O O O Si O O Si O O O O O O Si O O O O O Si O Hf O O O O Hf Hf Hf O O O O O Hf O Hf O Hf O O O O Hf Hf O O Hf O O O Hf Hf Hf O O O O Hf O O Hf O O Hf Hf O O O O O O O O Hf O Hf O O O O Hf O O O Hf Hf O Hf O O Hf O O O O Sm Sm Sm Sm O O Sm Sm O O O Sm O O Sm O O", "tags": "01011100010100111110101100111011011000000010000101000001101110110101001122121222111121212111222212121112122211222112112212211112111212212221121211111111111111111111", "positions_angstrom": [[4.548, 9.423, 6.077], [9.952, 3.563, 9.046], [1.286, 8.733, 8.686], [0.73, 2.684, 9.482], [4.291, 2.781, 10.577], [3.774, 0.154, 10.18], [8.358, 1.677, 8.248], [8.595, 7.397, 7.541], [8.01, 4.345, 7.353], [4.822, 6.556, 9.977], [7.079, 8.586, 5.588], [0.45, 1.676, 10.688], [4.397, 6.359, 8.464], [4.321, 5.8, 6.968], [6.648, 9.888, 13.137], [4.286, 9.431, 11.268], [8.824, 8.392, 10.012], [7.412, 3.749, 10.503], [7.631, 5.335, 10.535], [0.946, 1.65, 8.23], [9.35, 7.229, 8.987], [2.76, 8.645, 7.999], [5.974, 1.32, 9.512], [3.189, 4.006, 10.939], [8.089, 6.135, 5.362], [7.242, 4.876, 6.008], [9.789, 10.139, 11.658], [4.323, 1.523, 9.512], [3.434, 8.86, 12.48], [6.336, 0.711, 5.106], [4.673, 8.114, 10.374], [1.424, 5.995, 13.453], [6.229, 2.314, 7.145], [7.734, 8.842, 12.486], [9.326, 5.678, 13.983], [0.662, 1.818, 6.619], [0.393, 9.435, 6.012], [3.767, 2.085, 8.079], [6.037, 2.273, 5.547], [2.039, 2.406, 6.043], [8.977, 3.139, 7.817], [6.831, 1.205, 8.146], [0.738, 0.154, 11.166], [0.237, 0.528, 5.713], [6.647, 10.227, 7.525], [4.456, 2.57, 5.407], [3.451, 2.866, 6.662], [9.06, 8.707, 11.59], [1.895, 8.942, 5.57], [7.718, 5.313, 13.566], [9.952, 2.892, 6.534], [6.951, 3.549, 5.036], [3.434, 4.455, 6.944], [9.718, 8.455, 5.418], [8.378, 7.651, 5.954], [1.955, 3.683, 9.911], [3.896, 5.459, 10.767], [3.227, 8.516, 6.425], [1.744, 0.316, 12.402], [2.955, 3.792, 12.482], [0.383, 2.878, 13.97], [3.613, 6.975, 6.098], [6.734, 6.04, 14.576], [6.361, 6.152, 9.973], [6.135, 9.835, 6.027], [8.917, 5.847, 9.685], [0.512, 7.299, 8.863], [7.72, 5.886, 12.057], [0.296, 9.447, 7.625], [5.799, 5.492, 6.402], [10.498, 6.745, 13.5], [1.293, 9.595, 10.05], [1.579, 0.588, 22.292], [5.414, 9.342, 21.812], [6.493, 9.188, 18.069], [0.211, 0.592, 23.764], [1.438, 7.578, 20.154], [9.416, 2.338, 23.392], [1.578, 7.588, 22.29], [9.416, 9.336, 23.394], [1.126, 6.052, 18.072], [6.544, 0.529, 20.124], [3.982, 0.567, 19.801], [2.822, 2.351, 14.903], [5.459, 7.591, 23.77], [7.972, 7.678, 18.584], [8.271, 0.588, 23.82], [5.294, 5.99, 19.648], [2.691, 2.338, 22.008], [10.464, 5.851, 19.747], [6.312, 2.106, 18.015], [5.592, 10.243, 11.888], [0.212, 7.591, 23.765], [8.271, 4.089, 23.819], [4.164, 9.337, 23.395], [6.828, 7.588, 22.296], [10.072, 7.574, 12.194], [0.164, 5.844, 21.807], [1.494, 1.015, 14.219], [7.939, 2.338, 22.008], [3.677, 2.767, 18.407], [8.417, 7.756, 16.539], [1.934, 3.99, 14.222], [1.579, 4.088, 22.291], [5.117, 9.369, 19.637], [8.27, 7.587, 23.821], [5.46, 0.59, 23.769], [7.94, 5.839, 22.007], [9.387, 7.596, 20.064], [5.17, 2.195, 19.649], [7.942, 9.338, 22.008], [5.46, 4.09, 23.771], [4.163, 5.838, 23.397], [6.434, 6.233, 18.022], [1.452, 4.154, 20.021], [4.164, 2.337, 23.397], [7.584, 0.512, 18.151], [6.603, 7.613, 20.194], [0.164, 9.343, 21.808], [5.413, 5.843, 21.813], [3.622, 7.345, 16.243], [0.211, 4.09, 23.763], [3.018, 4.089, 23.819], [8.209, 0.54, 16.322], [4.071, 7.623, 19.835], [10.568, 2.455, 19.684], [6.135, 4.094, 20.044], [6.828, 0.587, 22.297], [9.087, 9.571, 18.535], [8.899, 1.83, 18.88], [1.693, 4.661, 16.092], [3.019, 0.588, 23.819], [2.806, 7.536, 18.177], [0.164, 2.343, 21.806], [2.692, 9.339, 22.004], [1.059, 0.562, 20.01], [9.415, 5.838, 23.393], [6.827, 4.089, 22.296], [5.412, 2.344, 21.813], [2.278, 4.172, 17.994], [9.396, 4.108, 19.949], [3.018, 7.588, 23.818], [0.2, 9.164, 19.71], [2.691, 5.839, 22.006], [3.697, 5.562, 18.49], [10.162, 0.438, 14.597], [3.84, 9.285, 18.021], [9.961, 9.458, 16.21], [7.814, 3.926, 18.292], [6.056, 7.613, 15.96], [2.628, 8.172, 14.436], [1.049, 2.49, 17.935], [7.289, 0.885, 13.32], [10.006, 5.758, 16.309], [6.417, 2.408, 11.883], [9.011, 5.915, 18.288], [1.176, 9.0, 17.927], [8.836, 3.88, 16.312], [2.591, 0.641, 17.928], [7.46, 3.7, 13.466], [0.245, 7.728, 14.801], [8.736, 2.159, 14.797], [5.948, 9.208, 14.397], [2.039, 10.078, 15.519]]}, "notes_on_the_results": {"known_limit": "Where our DFT code holds a lanthanide's 4f shell in the core, it uses pslibrary's PAW files with an added f projector. That projector was set by agreement with VASP, so a repeat in VASP isn't wholly independent. "}, "run_times": ["melt and quench of 2 cells with the learned potential PET-MAD, 64 runs (164 atoms): 2,172 to 5,386 s each on 4 vCPUs (AMD EPYC, Intel Xeon).", "r²SCAN relaxation in our DFT code, 128 runs (164 atoms): 154 to 1,190 s each on 16 vCPUs (AMD EPYC, Intel Xeon).", "HSE06 single point in our DFT code, 4 runs (164 atoms): 457 to 624 s each on 16 vCPUs (AMD EPYC)."]}